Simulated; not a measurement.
{"formula": "BaSm2NiO5", "space_group": "Immm", "property": "altermagnetism and spin splitting", "method": {"name": "r²SCAN+U (U = 2.4 eV on Ni)", "program": "our DFT code", "known_error": "Its classing of a given order agreed with a second analysis for all 137 antiferromagnets in our tests, so it is as sure as the calculated order and structure."}, "notes": ["The class leaves out the moments of the 4f electrons that are held in the core, and so holds only while those have no order of their own.", "The remaining notes are on the crystal's structure and ground state.", "Sm is calculated as trivalent, with its 4f electrons held in the core, so their moment and levels are left out. Its PAW file is pslibrary's, regenerated with an added f projector that was set by agreement with VASP.", "In our tests on oxides of divalent Mn or Ni, the gap in r²SCAN with a U was mostly too narrow, by up to 1.8 eV.", "r²SCAN+U can choose the wrong magnetic order, or give one to a crystal that really has none."], "values": {"is_altermagnet_without_4f_moments": false, "largest_spin_moment_within_a_sphere_without_4f_moments_μB": 1.61}, "structure": {"cell": {"a": 3.809, "b": 5.869, "c": 11.584}, "sites": [["Ba", "2a", 0, 0, 0], ["Sm", "4j", 0.5, 0, 0.2974], ["Ni", "2c", 0.5, 0.5, 0], ["O", "2d", 0.5, 0, 0.5], ["O", "8l", 0, 0.2409, 0.3538]], "relaxed_in": "r²SCAN+U (U = 2.4 eV on Ni)", "starting_structure": "a measured one from the Crystallography Open Database"}, "ground_state": {"method": "r²SCAN+U", "program": "our DFT code", "energy_above_hull_meV_per_atom": 0, "magnetic_order_without_4f_moments": "antiferromagnetic"}, "notes_on_the_results": {"notes": ["In the calculated order, spins are opposed in all of the Ni–Ni pairs at 3.81 Å. The real crystal's pattern can be another.", "It isn't an altermagnet, since a translation takes one spin's atoms to the other's, which makes the two spins' bands the same at every k-point. None of the orders that were searched is one."]}}